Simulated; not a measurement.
{"formula": "FrCuScF6", "space_group": "Imma", "property": "electric field gradients and quadrupole couplings", "method": {"name": "r²SCAN", "program": "dft", "known_error": "In our tests on 74 crystals, none a known magnet or with a U, 83 quadrupole couplings lay typically 10% from the measured ones, but small ones can be far off, and in four salts with nearly degenerate d orbitals Fe's Mössbauer splittings were mostly 1.6 to 3 times too large."}, "notes": ["The gradients are for atoms at rest. Vzz is the tensor's principal value of largest size. A coupling is the size of eQVzz/h, for the isotope's tabulated quadrupole moment Q (Stone, IAEA, INDC(NDS)-0833, 2021). A site's number counts its element's sites in the structure's order.", "We haven't compared a gradient at Fr with measurement, so the known error doesn't cover it.", "The gradients are those of the magnetic state, whose order, uneven filling of the orbitals or slight distortion can give a site a gradient or an asymmetry that the structure's symmetry forbids. Where it makes a site's atoms differ, the largest is given. An NQR line leaves out the hyperfine field of that order, which would split it.", "The values leave out spin–orbit coupling.", "The remaining notes are on the crystal's structure and ground state.", "Nearly all the compounds of Fr from which the hull is built are copies of like elements' compounds, so a missing competing phase is likelier than usual.", "r²SCAN can choose the wrong magnetic order, or give one to a crystal that really has none."], "caution": "The crystal's structure or ground state is in some doubt; see the notes after the results.", "values": {"sites": {"Fr": {"Vzz_1e21_V_per_m2": 7.6, "asymmetry": 0.54}, "Cu": {"Vzz_1e21_V_per_m2": 28.0, "asymmetry": 0.02, "Vzz_axis": "towards a neighbouring F", "isotope": "63Cu", "quadrupole_coupling_size_MHz": 149, "highest_NQR_line_MHz": 74.5}, "Sc": {"Vzz_1e21_V_per_m2": 3.06, "asymmetry": 0.39, "isotope": "45Sc", "quadrupole_coupling_size_MHz": 16.3, "highest_NQR_line_MHz": 3.43}, "F1": {"Vzz_1e21_V_per_m2": 14.5, "asymmetry": 0.29}, "F2": {"Vzz_1e21_V_per_m2": 4.01, "asymmetry": 0.28}, "F3": {"Vzz_1e21_V_per_m2": 4.87, "asymmetry": 0.34}}}, "structure": {"cell": {"a": 7.195, "b": 7.713, "c": 10.841}, "sites": [["Fr", "4e", 0, 0.25, 0.6073], ["Cu", "4c", 0.25, 0.25, 0.25], ["Sc", "4a", 0, 0, 0], ["F", "4e", 0, 0.25, 0.3025], ["F", "4e", 0, 0.25, 0.9349], ["F", "16j", 0.2009, 0.0567, 0.1204]], "relaxed_in": "r²SCAN", "starting_structure": "a guess, made by putting other elements into another crystal's structure, with its cell estimated from like compounds, by learned potentials and a fit to DFT's volumes"}, "ground_state": {"method": "r²SCAN", "program": "dft", "energy_above_hull_meV_per_atom": 0, "magnetic_order": "antiferromagnetic"}, "notes_on_the_results": {"notes": ["Among the atoms of Cu, Vzz lies along 2 different directions.", "By Löwdin's projections, Cu's d orbitals hold 9.16 electrons, and dxy + dx²−y² − (dxz + dyz)/2 − dz² is +0.78, with z along the axis of Vzz. These counts move charge from anions to cations, so they compare only between sites with like neighbours, and to about 0.03 electron. A positive imbalance makes Vzz more positive, but uneven p orbitals, which aren't counted, often outweigh it.", "The remaining notes are on the crystal's structure and ground state.", "Without a U, the gap in r²SCAN of a compound with moments on an open d shell can be several times too narrow."]}, "run_times": {"this_property": ["r²SCAN single point with electric field gradients (18 atoms, 128 k-points, spin-polarised): 58 s on 16 vCPUs (Intel Xeon).", "r²SCAN single point (18 atoms, 128 k-points, spin-polarised): 1.7 min on 16 vCPUs (Intel Xeon).", "Together these used 43 vCPU-minutes."]}}